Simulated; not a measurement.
{"formula": "HfPt3Al", "space_group": "C2/m", "property": "orbital make-up of the electronic states", "method": {"name": "r²SCAN, with Löwdin's projections of the states", "program": "our DFT code", "known_error": "In our tests on 61 crystals, our DFT code and VASP agreed within 0.05 eV on a centre and 1 point on a share nine times in ten, but another choice of orbitals often changes a share by 10 to 60% of itself, and typically moves a centre by 0.1 eV, or by 0.3 for an early metal's d and 0.7 for a metal's p."}, "notes": ["Our DFT code projects the states on free atoms' orbitals, made orthogonal by Löwdin's method, and our own script averages over energy, so counts and shares are approximate.", "A shell's centre is the mean energy of the middle 80% of its filled states, over all its element's atoms, and its marks are the means around their 10% and 90% points. Its count includes its share of the bonds, so a formally empty shell has one too.", "Energies are from the Fermi level, and states are counted down to −12 eV, or −17 for Hf 5d and Al 3p. A shell may have gaps between its marks, so its centre is a mean and needn't be a level. Weight in a distant band can pull a mark far out, and the centre too.", "Densities of states are of both spins, and are converged to about 5%, except beside narrow peaks and in dips. Those at the Fermi level are averaged over about 0.1 eV, so beside a steep edge they take in its tail.", "The rest of the states lies in shells that aren't named, such as most elements' outer s, or in no orbital, as between the atoms. Most metals' empty p shells aren't projected on, so their neighbours' counts and shares take in part of that weight.", "These states are calculated without spin–orbit coupling, which would split Hf 5d and Pt 5d."], "values": {"filled_shells": {"Hf 5d": {"electrons_per_atom": 2.9, "centre_eV": -3.69, "lower_mark_eV": -6.3, "upper_mark_eV": -0.7}, "Pt 5d": {"electrons_per_atom": 9.0, "centre_eV": -3.7, "lower_mark_eV": -5.7, "upper_mark_eV": -1.7}, "Al 3p": {"electrons_per_atom": 2.3, "centre_eV": -4.07, "lower_mark_eV": -7.3, "upper_mark_eV": -0.7}}, "states_at_the_fermi_level_per_eV_per_atom": 0.3, "mean_states_per_eV_per_atom_in_ranges_from_the_fermi_level": {"−1.5 to 0 eV": 0.49, "−0.3 to 0 eV": 0.32, "0 to 0.3 eV": 0.3, "0 to 1.5 eV": 0.3}, "shares_at_the_fermi_level_percent": {"Pt 5d": 34, "Hf 5d": 27, "Al 3p": 14, "the rest": 25}, "states_at_the_fermi_level_per_eV_per_atom_of_its_element": {"Hf 5d": 0.4, "Pt 5d": 0.17, "Al 3p": 0.22}}, "structure": {"cell": {"a": 13.165, "b": 4.718, "c": 5.551, "beta": 108.36}, "sites": [["Hf", "4i", 0.1847, 0, 0.1381], ["Pt", "4i", 0.0073, 0, 0.264], ["Pt", "4i", 0.2105, 0, 0.6587], ["Pt", "4i", 0.3889, 0, 0.1223], ["Al", "4i", 0.4055, 0, 0.6004]], "relaxed_in": "r²SCAN", "starting_structure": "a calculated one from the Alexandria database"}, "ground_state": {"method": "r²SCAN", "program": "our DFT code", "energy_above_hull_meV_per_atom": 108, "magnetic_order": "none"}, "notes_on_the_results": {"notes": ["Within 1.5 eV of the Fermi level the density of states, per eV and atom and averaged over about 0.1 eV, is highest (0.76) at the lower end of that range. Within 1.5 eV of the Fermi level it is lowest (0.20) at +0.50 eV."]}, "run_times": {"this_property": ["Our DFT code, r²SCAN single point with density of states (10 atoms, 448 k-points, 2,925-point k-mesh for the density of states): 77 s on 16 vCPUs (Intel Xeon)."]}}